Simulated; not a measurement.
{"formula": "TiIBr2", "space_group": "Amm2", "property": "band gap", "method": {"name": "HSE06, without phonons or spin–orbit coupling, but for the values that name the coupling", "program": "dft", "known_error": "In our tests on 44 magnetic insulators of 3d metals, HSE06 missed the measured gap, mostly an edge of absorption, by 0.7 eV on average, and was usually too wide."}, "notes": ["Whether the gap is direct is judged in the zone of the magnetic cell, which is twice as large as the crystal's primitive cell and folds its bands.", "HSE06 can hold up moments and open a false gap in a compound that is really a metal, as many with one d electron or a mixed valence are.", "That is with the moments along c, and is only an estimate, since a magnet's band edges may be other states in the two methods.", "The remaining notes are on the crystal's structure and ground state.", "r²SCAN+U+rVV10 can choose the wrong magnetic order, or give one to a crystal that really has none.", "A U can give moments to a compound with one d electron that really has none, as it does the metal SrVO₃, and VO₂, whose ions really pair."], "values": {"band_gap_eV": 2.32, "gap_type": "direct", "least_direct_gap_eV": 2.32, "band_gap_with_spin_orbit_eV": 2.29, "sizes_of_the_largest_moments_within_atomic_spheres_μB": {"Ti": 0.8}}, "structure": {"cell": {"a": 6.319, "b": 12.091, "c": 6.739}, "sites": [["Ti", "4c", 0.2545, 0, 0], ["I", "4d", 0, 0.1627, 0.1741], ["Br", "2a", 0, 0, 0.6981], ["Br", "2b", 0.5, 0, 0.3067], ["Br", "4e", 0.5, 0.1478, 0.8402]], "relaxed_in": "r²SCAN+U+rVV10 (U = 1.4 eV on Ti)", "starting_structure": "a calculated one from the Open Quantum Materials Database"}, "ground_state": {"method": "r²SCAN+U+rVV10", "program": "dft", "energy_above_hull_meV_per_atom": 25, "band_gap_eV": 1.52, "band_gap_with_spin_orbit_eV": 1.49, "magnetic_order": "antiferromagnetic"}, "notes_on_the_results": {"notes": ["The gap with spin–orbit coupling is HSE06's, less the 0.03 eV that the coupling takes from the gap in r²SCAN+U+rVV10 on this structure."]}, "run_times": {"this_property": ["HSE06 single point with band energies (16 atoms, 18 k-points, bands at 8 k-points, spin-polarised): 40 s on 16 vCPUs (AMD EPYC)."]}}